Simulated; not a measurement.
{"material": "amorphous Hf₇₂Si₂₈ oxynitride with 50% N", "nominal_atomic_percent": {"Hf": 27.69, "N": 30.77, "O": 30.77, "Si": 10.77}, "how_its_cells_were_made": "The learned potential PET-MAD-S 1.6 cooled 6 melts of about 99 atoms (starting temperature 4300 to 4500 K) at 94 to 99 K/ps, with its pressure corrected to DFT's, to 45% of their starting temperature, and then to 300 K in a few ps. VASP, in r²SCAN+rVV10 without spin, then relaxed each glass's atoms and volume at 0 K. Springs kept the hot anions from pairing. So fast a quench leaves more disorder than a real glass has, and the composition may really crystallise or unmix.", "cell": "Number 2 of 6. One cell's values scatter about the glass's.", "atoms_in_the_cell": {"Hf": 27, "N": 30, "O": 31, "Si": 11}, "structure": {"method": "A learned potential's quench, last relaxed in r²SCAN+rVV10 by our DFT code.", "cubic_cell_side_angstrom": 10.744, "positions_angstrom": {"Hf": [[9.61, 10.41, 8.64], [1.0, 3.29, 2.79], [5.01, 2.79, 2.04], [0.85, 4.42, 8.33], [1.18, 6.04, 0.51], [6.74, 8.16, 9.07], [1.72, 9.06, 10.08], [3.98, 5.54, 9.76], [5.96, 5.76, 1.46], [2.58, 2.2, 5.31], [2.07, 9.43, 5.52], [6.46, 5.2, 7.7], [4.35, 8.46, 0.98], [4.91, 10.31, 7.14], [2.48, 0.97, 8.31], [5.32, 2.48, 9.61], [0.3, 5.72, 4.89], [7.91, 9.84, 5.75], [3.22, 6.06, 3.1], [9.23, 9.13, 0.86], [8.77, 4.14, 2.3], [1.37, 8.6, 2.5], [3.29, 7.55, 7.68], [3.0, 0.51, 2.62], [9.75, 7.28, 7.9], [5.09, 8.63, 4.15], [8.9, 4.92, 9.89]], "N": [[5.07, 4.65, 3.06], [2.95, 2.46, 1.75], [6.6, 4.86, 5.72], [8.03, 6.36, 8.42], [9.93, 3.43, 8.9], [0.88, 10.48, 8.8], [2.69, 7.27, 1.6], [2.08, 2.93, 7.39], [1.94, 4.9, 2.1], [8.99, 0.4, 4.26], [0.39, 8.17, 0.65], [1.26, 1.29, 3.83], [5.85, 1.48, 0.49], [5.19, 6.72, 8.19], [6.6, 1.68, 3.07], [6.71, 9.44, 7.53], [9.32, 2.15, 2.02], [7.81, 10.48, 1.73], [0.01, 10.53, 2.01], [4.95, 4.25, 0.33], [2.82, 0.4, 6.3], [7.25, 3.57, 8.89], [4.15, 1.64, 3.94], [3.24, 1.93, 9.87], [2.66, 7.25, 9.69], [8.85, 8.66, 9.56], [5.15, 7.45, 2.49], [3.04, 9.38, 3.64], [2.08, 4.41, 10.11], [7.21, 8.43, 4.53]], "O": [[7.65, 4.94, 0.8], [1.61, 7.01, 4.11], [5.03, 10.17, 2.09], [1.48, 8.06, 6.9], [8.55, 1.17, 7.89], [10.29, 4.72, 3.35], [10.63, 6.12, 9.36], [9.44, 9.13, 6.9], [4.88, 1.29, 8.02], [1.46, 3.94, 4.69], [2.7, 5.52, 7.46], [7.24, 5.97, 3.37], [4.59, 4.11, 8.28], [10.67, 5.66, 6.86], [5.82, 10.57, 5.15], [3.94, 3.74, 5.71], [6.49, 2.17, 5.69], [6.07, 9.45, 10.65], [4.03, 8.69, 6.05], [8.7, 7.72, 2.21], [5.36, 6.96, 10.67], [8.68, 3.37, 6.56], [2.65, 9.88, 0.93], [3.57, 9.57, 8.56], [4.74, 6.6, 4.8], [9.43, 6.88, 4.66], [8.13, 3.52, 4.03], [9.59, 0.42, 10.53], [0.76, 2.24, 0.61], [10.15, 4.86, 0.82], [0.38, 9.47, 4.34]], "Si": [[10.32, 1.17, 1.01], [2.34, 2.84, 0.17], [3.38, 4.05, 7.15], [5.85, 5.47, 4.36], [7.5, 3.43, 5.47], [6.28, 10.7, 1.05], [8.19, 7.34, 3.71], [8.15, 1.01, 2.84], [5.74, 1.37, 4.47], [8.57, 2.78, 8.09], [10.62, 0.18, 3.71]]}}, "density": {"method": "The volume that VASP's r²SCAN+rVV10 gave after the learned potential's quench.", "known_error": "It was 4% from the measured density (root mean square) in 45 oxide glasses and dense films.", "g_per_cm3": 8.09}, "thermal_conductivity": {"method": "Calculated by the harmonic theory of Allen and Feldman, in r²SCAN+rVV10 without spin, by our plane-wave PAW DFT code. That relaxed the cell's atoms again at its volume, to 0.003 eV/Å, and found its force constants by perturbation theory, at 500 eV and Γ. They were interpolated to 4×4×4 wavevectors, with the long-ranged forces of the Born charges. A mode's diffusivity sums its couplings to the others by the heat flux, and we gave that sum's delta function a Gaussian's standard deviation of 1.3 meV, which is four spacings of the lower half of the modes. The modes have Bose–Einstein statistics, and the structure is frozen at every temperature. Anharmonicity, the long free paths of sound waves, any electrons' heat and a film's interfaces are left out.", "known_error": "It usually reads low, and it failed its check on films. For about 55 bulk oxide glasses at room temperature, it gave a median 0.8 of the measured value, and 0.65 to 1.1 for eight in ten. About a quarter of those were measured as diffusivities, which we multiplied by our own heat capacities. For 19 oxide and nitride films the median was 0.8 too, but that range was 0.5 to 1.6, and it predicted the changes between one laboratory's films no better than assuming none. In–Zn and In–Ga–Zn oxides read 0.45 to 0.75, and no oxide of Hf or Zr could be checked. Other temperatures are nearly unchecked, and the cold values can be much lower still, as Si₃N₄'s was at 100 K.", "at_300_k_w_per_m_k": 0.727, "along_x_y_and_z_at_300_k_w_per_m_k": [0.667, 0.734, 0.78], "by_temperature_w_per_m_k": {"100 K": 0.353, "150 K": 0.485, "200 K": 0.589, "250 K": 0.668, "300 K": 0.727, "400 K": 0.805, "500 K": 0.85, "600 K": 0.878}}, "dielectric_response": {"method": "Perturbation theory in r²SCAN+rVV10 by our DFT code, on a shifted 2×2×2 mesh, with the ions' part from the harmonic modes at Γ. One soft mode can dominate that part in a cell.", "known_error": "These weren't themselves checked against measurements. In 356 oxide cells both constants were a median 2% above those of a method in VASP, whose static constant erred by about 25% against measured oxides. That one was 1.6 to 1.8 times too high for five of nine films with much La or Zr, and only 0.4 to 0.6 of the four highest measured constants, those of Nb₂O₅, SrTa₂O₆, LaLuO₃ and a bismuth borate.", "electronic_dielectric_constant": 5.17, "static_dielectric_constant": 18.1, "mean_born_charges_e": {"Hf": 4.69, "N": -3.01, "O": -2.45, "Si": 3.6}}, "run_times": ["r²SCAN+rVV10 relaxation, perturbation theory with a field and Allen–Feldman sums in our DFT code (99 atoms): 506 s on 16 vCPUs (AMD EPYC)."]}